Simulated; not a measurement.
{"formula": "Sc4Ag3Au", "space_group": "P4/mmm", "property": "plasma frequency and Fermi velocity", "method": {"name": "r²SCAN", "program": "The DFT code and BoltzTraP2 26.3.1", "known_error": "In our tests on 28 metals, its plasma frequencies missed the measured ones by 13% in the median and were mostly too high, most of all in the magnets Fe and FeSn, at 1.7 and 2.6 times the measured."}, "notes": ["BoltzTraP2 interpolated the bands from 144 irreducible k-points. The sums over the Fermi surface are at 300 K, without spin–orbit coupling. The plasma frequency is Drude's, unscreened. All electrons are taken to have one mean free path λ, which isn't calculated. Correlations that make electrons heavier are left out."], "structure": {"cell": {"a": 3.41, "c": 13.607}, "sites": [["Sc", "2g", 0, 0, 0.1259], ["Sc", "2g", 0, 0, 0.3782], ["Ag", "1c", 0.5, 0.5, 0], ["Ag", "2h", 0.5, 0.5, 0.2507], ["Au", "1d", 0.5, 0.5, 0.5]], "relaxed_in": "r²SCAN", "starting_structure": "a calculated one from the Alexandria database"}, "values": {"plasma_frequency_eV": 5.17, "rms_fermi_velocity_1e5_m_per_s": 5.56, "resistivity_times_mean_free_path_1e-16_ohm_m2": 10.6, "lowest_plasma_frequency_eV": 4.99, "highest_plasma_frequency_eV": 5.26, "resistivity_times_mean_free_path_along_best_axis_1e-16_ohm_m2": 10.0, "resistivity_times_mean_free_path_along_worst_axis_1e-16_ohm_m2": 11.8}, "ground_state": {"method": "r²SCAN", "program": "dft", "energy_above_hull_meV_per_atom": 26, "magnetic_order": "none"}, "notes_on_the_results": {"notes": ["The plasma frequency is 5.26 eV in the ab plane and 4.99 along c, with a root mean square of 5.17. On their own k-mesh, these sums have 0.65 states per eV and atom at the Fermi level.", "The resistivity times λ is 10.0 × 10⁻¹⁶ Ω m² in the ab plane and 11.8 along c, with a harmonic mean of 10.6."]}, "run_times": {"this_property": ["r²SCAN single point with band energies, 2 runs (8 atoms, 256 k-points): 17 s (bands at 144 k-points) and 19 s (bands at 63 k-points) on 4 vCPUs (AMD EPYC).", "r²SCAN single point with band energies (8 atoms, 256 k-points, bands at 320 k-points): 14 s on 16 vCPUs (AMD EPYC).", "BoltzTraP2, band interpolation and Boltzmann transport, 2 runs (8 atoms, 8 bands): 9 s (63 irreducible k-points) and 13 s (144 irreducible k-points) on 4 vCPUs (AMD EPYC).", "Together these used 7.6 vCPU-minutes."]}}